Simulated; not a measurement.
{"material": "Ag(001) on ZrN(110) (rock salt structure)", "family": "metal films on conducting carbides and nitrides", "design": {"metal": "Ag(001)", "substrate": "ZrN(110)"}, "interface": "Ag(001) on ZrN(110) (rock salt structure)", "metal_structure": "fcc", "model": "A clean film on a clean face, at 0 K. It is strained to a common cell with at least six of its atoms to a layer, and never to a smaller one or a multiple of that, even where the two lattices match, so it usually meets the face at many different sites. The work of adhesion is the work to part them, or twice the metal's surface energy if that is less. The contact angle follows from it by the Young–Dupré equation.", "method": "r²SCAN+rVV10 with PAW at 450 eV, in the DFT code. The learned potential PET-MAD searched for the face's reconstruction and the film's placing, and DFT relaxed the lowest that it found, with the ceramic's lower half held and the film's outer layers rigid. There is no dipole correction. Each material's crystal and surface energy, and an insulator's band edges, were calculated once beforehand, and aren't among this design's timed runs.", "check_against_measurements": {"summary": "The work of adhesion was compared with published wetting, mostly read at second hand (Samsonov 1980, Xiao 1996, Nicholas 1998, Frage 2002, and others). Nearly all is of liquid drops, whose works were divided by 0.78, the median ratio of the liquids' measured tensions to the calculated surface energies. Only six pairs on these crystals were scored, too few for a verdict. Changes between Ag, Cu, Co and Ni on TiN were 0.89 J/m² off, against 1.68 for predicting none. The one change of substrate was 2.7 J/m² off, against a single doubtful angle for Co on ZrN, so the least change is supported only for a change of metal. On TiN and TiC, Ag, Cu, Co and Sn came out 0.5 to 1.2 J/m² too high. Pairs that reacted in the laboratory or were disputed were left out, though some are allowed here, such as Co on TiC. The angle was not scored, and the height is unchecked. Those six are all on the rock salt structure. Two that were found later, Cu on Mo₂C and Ag on Ti₂SnC, were missed by 0.1 and 0.2 J/m². The second was calculated to wet fully, so its value is just twice silver's surface energy. The other structures are unchecked, as are films of Sb, Bi and compounds.", "properties": {"work of adhesion": {"bar": "missed, with an error in a change of 1.30 J/m² where at most 0.45 was allowed, on 4 independent changes where 8 were needed", "least_change_taken_as_resolved": "1.5 J/m²"}}}, "work_of_adhesion_J_per_m2": 2.08, "work_to_part_J_per_m2": 2.08, "work_to_part_before_sides_relax_J_per_m2": 2.24, "work_to_part_by_PET_MAD_J_per_m2": 1.74, "given_back_as_sides_relax_J_per_m2": {"film": 0.11, "ceramic": 0.06}, "contact_angle_degrees": 53, "metal_surface_energy_J_per_m2": 1.29, "ceramic_surface_energy_mean_of_both_faces_J_per_m2": 3.06, "first_layer_above_highest_ceramic_atom_angstrom": 2.42, "first_layer_to_nearest_ceramic_atom": {"Ag–Zr": {"least_angstrom": 2.77, "mean_angstrom": 2.97, "film_atoms": 11, "film_atoms_near_the_least": 10, "near_means_within_angstrom": 0.35}, "Ag–N": {"least_angstrom": 2.47, "mean_angstrom": 3.02, "film_atoms": 11, "film_atoms_near_the_least": 5, "near_means_within_angstrom": 0.35}}, "in_the_top_angstrom_of_a_cell_of_the_bare_face": "1 N and 1 Zr", "area_angstrom2": 88.9, "film_principal_strains": [0.0159, -0.0422], "angle_as_laid_between_film_shortest_in_plane_bond_and_face_shortest_repeat_degrees": 25.2, "k_mesh": [4, 2, 1], "structure_relaxed_by_PET_MAD": {"cell_angstrom": [[-6.473, 0.0, 0.0], [-3.237, -13.731, 0.0], [0.0, 0.0, 27.737]], "elements": ["Zr", "Zr", "Zr", "Zr", "Zr", "Zr", "N", "N", "N", "N", "N", "N", "Zr", "Zr", "Zr", "Zr", "Zr", "Zr", "N", "N", "N", "N", "N", "N", "Zr", "Zr", "Zr", "Zr", "Zr", "Zr", "N", "N", "N", "N", "N", "N", "Zr", "Zr", "Zr", "Zr", "Zr", "Zr", "N", "N", "N", "N", "N", "N", "Zr", "Zr", "Zr", "Zr", "Zr", "Zr", "N", "N", "N", "N", "N", "N", "Zr", "Zr", "Zr", "Zr", "Zr", "Zr", "N", "N", "N", "N", "N", "N", "Ag", "Ag", "Ag", "Ag", "Ag", "Ag", "Ag", "Ag", "Ag", "Ag", "Ag", "Ag", "Ag", "Ag", "Ag", "Ag", "Ag", "Ag", "Ag", "Ag", "Ag", "Ag", "Ag", "Ag", "Ag", "Ag", "Ag", "Ag", "Ag", "Ag", "Ag", "Ag", "Ag", "Ag", "Ag", "Ag", "Ag", "Ag", "Ag", "Ag", "Ag", "Ag", "Ag", "Ag"], "positions_angstrom": [[-4.854, -6.864, 5.529], [-4.854, -2.287, 5.529], [-8.09, -6.864, 5.529], [-1.617, -2.287, 5.529], [-4.854, -11.441, 5.529], [-8.09, -11.441, 5.529], [-4.854, -9.154, 5.5], [-4.854, -4.577, 5.5], [-8.091, -9.154, 5.5], [-1.617, -4.577, 5.5], [-4.854, -13.731, 5.5], [-8.091, -13.731, 5.5], [-6.472, -9.153, 6.931], [-6.472, -4.576, 6.931], [-3.235, -9.153, 6.931], [-3.235, -4.576, 6.931], [-6.472, -13.73, 6.931], [-9.708, -13.73, 6.931], [-6.472, -6.865, 6.994], [-6.472, -2.288, 6.994], [-3.236, -6.865, 6.994], [-3.236, -2.288, 6.994], [-6.472, -11.442, 6.994], [-3.236, -11.442, 6.994], [-4.855, -6.866, 8.634], [-4.855, -2.288, 8.634], [-1.618, -6.866, 8.634], [-1.618, -2.288, 8.634], [-4.855, -11.443, 8.634], [-8.091, -11.443, 8.634], [-4.855, -9.154, 8.634], [-4.855, -4.577, 8.634], [-8.091, -9.154, 8.634], [-1.618, -4.577, 8.634], [-1.618, 0.0, 8.634], [-4.855, 0.0, 8.634], [-6.466, -9.156, 10.279], [-6.486, -4.568, 10.287], [-3.23, -9.158, 10.286], [-3.25, -4.57, 10.28], [-3.238, 0.002, 10.295], [-0.002, 0.002, 10.294], [-6.482, -6.864, 10.248], [-6.48, -2.285, 10.265], [-3.23, -6.864, 10.248], [-3.248, -2.286, 10.264], [-6.461, -11.443, 10.263], [-3.23, -11.443, 10.264], [-4.86, -6.863, 11.92], [-4.878, -2.285, 11.986], [-8.098, -6.862, 11.954], [-1.64, -2.285, 11.977], [-4.84, -11.442, 11.982], [-8.074, -11.443, 11.975], [-4.829, -9.151, 11.949], [-4.887, -4.578, 11.951], [-8.067, -9.15, 11.955], [-1.648, -4.58, 11.958], [-4.854, -13.731, 11.977], [-8.094, -13.729, 11.977], [-6.437, -9.125, 13.451], [-6.508, -4.608, 13.474], [-3.21, -9.126, 13.468], [-3.281, -4.599, 13.459], [-6.474, -13.73, 13.502], [-9.71, -13.724, 13.515], [-6.464, -6.863, 13.342], [-6.503, -2.284, 13.381], [-3.253, -6.87, 13.339], [-3.253, -2.31, 13.386], [-6.455, -11.415, 13.38], [-3.208, -11.441, 13.379], [-8.477, -5.406, 15.963], [-5.741, -4.313, 16.134], [-9.761, -2.851, 15.865], [-10.418, -9.296, 16.143], [-7.672, -8.178, 15.948], [-11.281, -6.793, 15.534], [-11.545, -13.205, 16.016], [-9.11, -11.683, 15.768], [-12.882, -10.752, 15.897], [-10.301, -15.663, 15.794], [-14.345, -14.139, 16.027], [-10.444, -4.898, 18.091], [-7.848, -3.628, 18.058], [-5.229, -2.39, 18.094], [-12.188, -8.701, 18.092], [-9.449, -7.41, 18.037], [-6.708, -6.191, 18.041], [-13.546, -12.418, 18.105], [-10.934, -11.218, 18.095], [-8.314, -9.974, 18.045], [-12.332, -14.925, 18.098], [-9.704, -13.668, 18.1], [-8.67, -5.553, 20.2], [-6.022, -4.304, 20.2], [-9.846, -3.056, 20.2], [-10.141, -9.298, 20.2], [-7.493, -8.049, 20.2], [-11.318, -6.801, 20.2], [-11.612, -13.042, 20.2], [-8.964, -11.794, 20.2], [-12.789, -10.546, 20.2], [-10.435, -15.539, 20.2], [-14.26, -14.291, 20.2], [-10.582, -4.928, 22.237], [-7.934, -3.68, 22.237], [-5.286, -2.432, 22.237], [-12.053, -8.673, 22.237], [-9.405, -7.425, 22.237], [-6.757, -6.177, 22.237], [-13.524, -12.418, 22.237], [-10.876, -11.17, 22.237], [-8.228, -9.922, 22.237], [-12.348, -14.915, 22.237], [-9.699, -13.667, 22.237]]}, "structure_relaxed_by_DFT": {"cell_angstrom": [[-6.473, 0.0, 0.0], [-3.237, -13.731, 0.0], [0.0, 0.0, 27.737]], "elements": ["Zr", "Zr", "Zr", "Zr", "Zr", "Zr", "N", "N", "N", "N", "N", "N", "Zr", "Zr", "Zr", "Zr", "Zr", "Zr", "N", "N", "N", "N", "N", "N", "Zr", "Zr", "Zr", "Zr", "Zr", "Zr", "N", "N", "N", "N", "N", "N", "Zr", "Zr", "Zr", "Zr", "Zr", "Zr", "N", "N", "N", "N", "N", "N", "Zr", "Zr", "Zr", "Zr", "Zr", "Zr", "N", "N", "N", "N", "N", "N", "Zr", "Zr", "Zr", "Zr", "Zr", "Zr", "N", "N", "N", "N", "N", "N", "Ag", "Ag", "Ag", "Ag", "Ag", "Ag", "Ag", "Ag", "Ag", "Ag", "Ag", "Ag", "Ag", "Ag", "Ag", "Ag", "Ag", "Ag", "Ag", "Ag", "Ag", "Ag", "Ag", "Ag", "Ag", "Ag", "Ag", "Ag", "Ag", "Ag", "Ag", "Ag", "Ag", "Ag", "Ag", "Ag", "Ag", "Ag", "Ag", "Ag", "Ag", "Ag", "Ag", "Ag"], "positions_angstrom": [[-4.854, -6.864, 5.529], [-4.854, -2.287, 5.529], [-8.09, -6.864, 5.529], [-1.617, -2.287, 5.529], [-4.854, -11.441, 5.529], [-8.09, -11.441, 5.529], [-4.854, -9.154, 5.5], [-4.854, -4.577, 5.5], [-8.091, -9.154, 5.5], [-1.617, -4.577, 5.5], [-4.854, -13.731, 5.5], [-8.091, -13.731, 5.5], [-6.472, -9.153, 6.931], [-6.472, -4.576, 6.931], [-3.235, -9.153, 6.931], [-3.235, -4.576, 6.931], [-6.472, -13.73, 6.931], [-9.708, -13.73, 6.931], [-6.472, -6.865, 6.994], [-6.472, -2.288, 6.994], [-3.236, -6.865, 6.994], [-3.236, -2.288, 6.994], [-6.472, -11.442, 6.994], [-3.236, -11.442, 6.994], [-4.855, -6.866, 8.634], [-4.855, -2.288, 8.634], [-1.618, -6.866, 8.634], [-1.618, -2.288, 8.634], [-4.855, -11.443, 8.634], [-8.091, -11.443, 8.634], [-4.855, -9.154, 8.634], [-4.855, -4.577, 8.634], [-8.091, -9.154, 8.634], [-1.618, -4.577, 8.634], [-1.618, 0.0, 8.634], [-4.855, 0.0, 8.634], [-6.464, -9.158, 10.295], [-6.484, -4.572, 10.302], [-3.226, -9.158, 10.301], [-3.245, -4.573, 10.296], [-3.236, 0.0, 10.309], [0.001, -0.0, 10.309], [-6.475, -6.866, 10.246], [-6.48, -2.285, 10.263], [-3.236, -6.865, 10.247], [-3.246, -2.286, 10.263], [-6.462, -11.445, 10.262], [-3.229, -11.445, 10.262], [-4.855, -6.864, 11.919], [-4.874, -2.288, 11.973], [-8.093, -6.864, 11.934], [-1.636, -2.289, 11.964], [-4.836, -11.442, 11.97], [-8.066, -11.44, 11.961], [-4.83, -9.151, 11.909], [-4.879, -4.577, 11.912], [-8.062, -9.154, 11.91], [-1.646, -4.576, 11.914], [-4.85, -13.73, 11.937], [-8.092, -13.73, 11.938], [-6.437, -9.119, 13.437], [-6.509, -4.608, 13.453], [-3.2, -9.128, 13.448], [-3.27, -4.604, 13.442], [-6.47, -13.731, 13.49], [-9.706, -13.724, 13.493], [-6.468, -6.868, 13.341], [-6.495, -2.291, 13.374], [-3.245, -6.866, 13.341], [-3.253, -2.303, 13.378], [-6.453, -11.423, 13.372], [-3.21, -11.436, 13.374], [-8.481, -5.427, 15.953], [-5.806, -4.319, 16.123], [-9.809, -2.912, 15.863], [-10.374, -9.302, 16.123], [-7.674, -8.178, 15.938], [-11.232, -6.773, 15.596], [-11.544, -13.181, 15.993], [-9.059, -11.694, 15.754], [-12.843, -10.704, 15.891], [-10.359, -15.662, 15.768], [-14.349, -14.175, 15.999], [-10.476, -4.917, 18.038], [-7.866, -3.635, 18.019], [-5.241, -2.399, 18.042], [-12.162, -8.693, 18.041], [-9.429, -7.41, 18.013], [-6.732, -6.205, 18.016], [-13.542, -12.422, 18.033], [-10.928, -11.22, 18.043], [-8.302, -9.978, 18.01], [-12.342, -14.932, 18.029], [-9.706, -13.674, 18.052], [-8.671, -5.557, 20.109], [-6.023, -4.309, 20.109], [-9.848, -3.06, 20.109], [-10.142, -9.302, 20.109], [-7.494, -8.054, 20.109], [-11.32, -6.805, 20.109], [-11.614, -13.047, 20.109], [-8.966, -11.799, 20.109], [-12.791, -10.55, 20.109], [-10.437, -15.544, 20.109], [-14.262, -14.295, 20.109], [-10.584, -4.933, 22.146], [-7.936, -3.684, 22.146], [-5.288, -2.436, 22.146], [-12.055, -8.678, 22.146], [-9.407, -7.43, 22.146], [-6.759, -6.181, 22.146], [-13.526, -12.423, 22.146], [-10.878, -11.174, 22.146], [-8.23, -9.926, 22.146], [-12.349, -14.919, 22.146], [-9.701, -13.671, 22.146]]}, "run_times": ["search of a film's placings with PET-MAD (116 atoms): 67 s on 16 vCPUs (AMD EPYC).", "r²SCAN+rVV10 relaxation of a slab, 5 runs (44 to 116 atoms): 49 to 227 s each on 16 vCPUs (AMD EPYC, Intel Xeon)."]}